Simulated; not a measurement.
{"formula": "S4At2O15", "space_group": "P1", "property": "electric field gradients and quadrupole couplings", "method": {"name": "r²SCAN+rVV10", "program": "dft", "known_error": "In our tests on 74 crystals, 83 quadrupole couplings of various elements lay typically 10% from the measured ones, and within 25% four times in five, though small ones can be far off."}, "notes": ["The gradients are for atoms at rest. Vzz is the tensor's principal value of largest size. A coupling is the size of eQVzz/h, for the isotope's tabulated quadrupole moment Q (Stone, IAEA, INDC(NDS)-0833, 2021). A site's number counts its element's sites in the structure's order.", "Spin–orbit coupling is left out, which can move the gradients at and beside At. In our tests it moved some heavy elements' by next to nothing, and Bi's in Bi₂Se₃ by over half.", "We haven't compared a gradient at At1 and At2 with measurement, so the known error doesn't cover it.", "The remaining notes are on the crystal's structure and ground state.", "Nearly all the compounds of At from which the hull is built are copies of like elements' compounds, so a missing competing phase is likelier than usual.", "Spin–orbit coupling, left out unless a result names it, is strong in At. In our r²SCAN tests it raised four astatides' formation energies by 0.2 eV per At atom, lowered KAtF₄'s by as much, and narrowed the astatides' gaps by up to 0.9 eV.", "The gap in r²SCAN+rVV10 is typically 20 to 30% too narrow, by our tests."], "caution": "Some of these results are doubtful; see the notes after them.", "values": {"sites": {"S1": {"Vzz_1e21_V_per_m2": 7.67, "asymmetry": 0.96, "isotope": "33S", "quadrupole_coupling_size_MHz": 12.9, "highest_NQR_line_MHz": 7.37}, "S2": {"Vzz_1e21_V_per_m2": -4.51, "asymmetry": 0.68, "isotope": "33S", "quadrupole_coupling_size_MHz": 7.58, "highest_NQR_line_MHz": 4.07}, "S3": {"Vzz_1e21_V_per_m2": -3.93, "asymmetry": 0.36, "isotope": "33S", "quadrupole_coupling_size_MHz": 6.6, "highest_NQR_line_MHz": 3.37}, "S4": {"Vzz_1e21_V_per_m2": -8.2, "asymmetry": 0.72, "isotope": "33S", "quadrupole_coupling_size_MHz": 13.8, "highest_NQR_line_MHz": 7.45}, "At1": {"Vzz_1e21_V_per_m2": -520, "asymmetry": 0.02}, "At2": {"Vzz_1e21_V_per_m2": -498, "asymmetry": 0.06}, "O1": {"Vzz_1e21_V_per_m2": 12.0, "asymmetry": 0.09, "Vzz_axis": "towards a neighbouring S", "isotope": "17O", "quadrupole_coupling_size_MHz": 7.41, "highest_NQR_line_MHz": 2.22}, "O2": {"Vzz_1e21_V_per_m2": 11.8, "asymmetry": 0.06, "Vzz_axis": "towards a neighbouring S", "isotope": "17O", "quadrupole_coupling_size_MHz": 7.33, "highest_NQR_line_MHz": 2.2}, "O3": {"Vzz_1e21_V_per_m2": 14.4, "asymmetry": 0.3, "Vzz_axis": "towards a neighbouring S", "isotope": "17O", "quadrupole_coupling_size_MHz": 8.92, "highest_NQR_line_MHz": 2.63}, "O4": {"Vzz_1e21_V_per_m2": 14.0, "asymmetry": 0.56, "Vzz_axis": "at 18° to its shortest bond (to S)", "isotope": "17O", "quadrupole_coupling_size_MHz": 8.64, "highest_NQR_line_MHz": 2.46}, "O5": {"Vzz_1e21_V_per_m2": 15.1, "asymmetry": 0.14, "Vzz_axis": "towards a neighbouring S", "isotope": "17O", "quadrupole_coupling_size_MHz": 9.33, "highest_NQR_line_MHz": 2.79}, "O6": {"Vzz_1e21_V_per_m2": 14.4, "asymmetry": 0.41, "Vzz_axis": "at 15° to its shortest bond (to S)", "isotope": "17O", "quadrupole_coupling_size_MHz": 8.9, "highest_NQR_line_MHz": 2.59}, "O7": {"Vzz_1e21_V_per_m2": 15.4, "asymmetry": 0.59, "Vzz_axis": "at 21° to its shortest bond (to S)", "isotope": "17O", "quadrupole_coupling_size_MHz": 9.55, "highest_NQR_line_MHz": 2.7}, "O8": {"Vzz_1e21_V_per_m2": 15.3, "asymmetry": 0.59, "Vzz_axis": "at 21° to its shortest bond (to S)", "isotope": "17O", "quadrupole_coupling_size_MHz": 9.45, "highest_NQR_line_MHz": 2.68}, "O9": {"Vzz_1e21_V_per_m2": 12.1, "asymmetry": 0.11, "Vzz_axis": "towards a neighbouring S", "isotope": "17O", "quadrupole_coupling_size_MHz": 7.47, "highest_NQR_line_MHz": 2.24}, "O10": {"Vzz_1e21_V_per_m2": 14.5, "asymmetry": 0.45, "Vzz_axis": "at 12° to its shortest bond (to S)", "isotope": "17O", "quadrupole_coupling_size_MHz": 8.98, "highest_NQR_line_MHz": 2.6}, "O11": {"Vzz_1e21_V_per_m2": 11.9, "asymmetry": 0.04, "Vzz_axis": "towards a neighbouring S", "isotope": "17O", "quadrupole_coupling_size_MHz": 7.39, "highest_NQR_line_MHz": 2.22}, "O12": {"Vzz_1e21_V_per_m2": 16.8, "asymmetry": 0.76, "Vzz_axis": "at 28° to its shortest bond (to S)", "isotope": "17O", "quadrupole_coupling_size_MHz": 10.4, "highest_NQR_line_MHz": 2.87}, "O13": {"Vzz_1e21_V_per_m2": 14.7, "asymmetry": 0.52, "Vzz_axis": "at 20° to its shortest bond (to S)", "isotope": "17O", "quadrupole_coupling_size_MHz": 9.08, "highest_NQR_line_MHz": 2.6}, "O14": {"Vzz_1e21_V_per_m2": 12.0, "asymmetry": 0.19, "Vzz_axis": "towards a neighbouring S", "isotope": "17O", "quadrupole_coupling_size_MHz": 7.44, "highest_NQR_line_MHz": 2.21}, "O15": {"Vzz_1e21_V_per_m2": 12.0, "asymmetry": 0.09, "Vzz_axis": "towards a neighbouring S", "isotope": "17O", "quadrupole_coupling_size_MHz": 7.45, "highest_NQR_line_MHz": 2.23}}}, "structure": {"cell": {"a": 5.308, "b": 6.642, "c": 9.104, "alpha": 96.43, "beta": 95.76, "gamma": 108.38}, "sites": [["S", "1a", 0, 0, 0], ["S", "1a", 0.1677, 0.5301, 0.6278], ["S", "1a", 0.5632, 0.0468, 0.4004], ["S", "1a", 0.8325, 0.5576, 0.0443], ["At", "1a", 0.2995, 0.0472, 0.7167], ["At", "1a", 0.5068, 0.5369, 0.3273], ["O", "1a", 0.0503, 0.0749, 0.1564], ["O", "1a", 0.0872, 0.5479, 0.0165], ["O", "1a", 0.1575, 0.4894, 0.4601], ["O", "1a", 0.248, 0.9686, 0.9449], ["O", "1a", 0.2955, 0.3923, 0.699], ["O", "1a", 0.3196, 0.0476, 0.4737], ["O", "1a", 0.3834, 0.755, 0.6802], ["O", "1a", 0.467, 0.8409, 0.2851], ["O", "1a", 0.5883, 0.3872, 0.9904], ["O", "1a", 0.6132, 0.2207, 0.3077], ["O", "1a", 0.7852, 0.052, 0.5051], ["O", "1a", 0.7805, 0.7564, 0.9733], ["O", "1a", 0.8531, 0.6275, 0.2142], ["O", "1a", 0.8754, 0.1009, 0.8982], ["O", "1a", 0.9098, 0.524, 0.6636]], "relaxed_in": "r²SCAN+rVV10", "starting_structure": "a guess, made by putting other elements into another crystal's structure, with its cell estimated from like compounds, by learned potentials and a fit to DFT's volumes"}, "ground_state": {"method": "r²SCAN+rVV10", "program": "dft", "energy_above_hull_meV_per_atom": 0, "magnetic_order": "none"}, "notes_on_the_results": {"notes": ["By Löwdin's projections, O12's p orbital along the axis of Vzz holds 1.36 electrons, and the two across it 1.77 each on average; O7's p orbital along the axis of Vzz holds 1.39 electrons, and the two across it 1.77 each on average; O8's p orbital along the axis of Vzz holds 1.39 electrons, and the two across it 1.76 each on average. These counts move charge from anions to cations, so they compare only between sites with like neighbours, and to about 0.03 electron. In our tests such counts followed large changes of a gradient, but not always those of about 10%.", "Where the asymmetry is near 1, Vzz's sign and axis say little."]}, "run_times": {"this_property": ["r²SCAN+rVV10 single point with electric field gradients (21 atoms, 140 k-points): 23 s on 16 vCPUs (AMD EPYC).", "r²SCAN+rVV10 single point (21 atoms, 140 k-points): 22 s on 16 vCPUs (AMD EPYC).", "Together these used 12 vCPU-minutes."]}}